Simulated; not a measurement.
{"formula": "Rb3Ho2ErO6", "space_group": "C2/m", "property": "relaxed structure and formation energy", "method": {"name": "r²SCAN", "program": "our DFT code", "known_error": "On compounds of trivalent lanthanides with 4f in the core in our tests, it missed measured volumes by 1.5% and five formation enthalpies by 0.1 eV per atom on average. Its competing phases and elements may have used any of our builds. Put on one zero, their energies agreed within 0.13 meV per atom in nine of ten, but about one magnetic run in fifty ended in another state."}, "notes": ["A learned potential took the relaxation's first steps, and DFT finished it. No distortion of lower symmetry was looked for, except any that an order of spins or orbitals brings, so the crystal may be unstable against one.", "The hull is built from a list of measured and predicted phases of these elements, in the same method. Most of those were relaxed by a learned potential and then loosely by DFT, which in a few left the potential's cell as it was.", "A label such as Rb1 counts that element's sites, in the structure's order.", "The formation energy is relative to bcc Rb, hcp Ho (taken without spin, though weak 5d moments would lower that metal by about 20 meV per atom in r²SCAN with 4f frozen), hcp Er (taken without spin, though weak 5d moments would lower that metal by about 20 meV per atom in r²SCAN with 4f frozen) and O₂ molecules.", "Our list of phases has no other structure of this formula, so none was compared.", "Ho and Er are calculated as trivalent, with their 4f electrons held in the core, so those moments and levels are left out. Their PAW files are pslibrary's, regenerated with an added f projector that was set by agreement with VASP.", "Holding 4f in the core leaves false steps in formation energy from one lanthanide to the next. In our tests against measurement, and relative to La₂O₃, the sesquioxides in plain r²SCAN are bound too weakly by 0.4 eV for each Pr, 0.25 for Nd and 0.1 for Sm, and too strongly by up to 0.1 for Tb to Er and 0.2 for Tm. Gd's and Lu's, with 4f in the valence, are 0.15 and 0.2 too weak on that scale. The steps are smaller in alloys. The energy above the hull mostly cancels these steps. A frozen 4f shell overstates the lanthanides' contraction. In our r²SCAN tests against measured cells, insulators' volumes were typically 2% too large with Pr or Nd and 1 to 2% too small with Dy to Tm, against 0.5% too large with Y, La or Lu.", "The gap in r²SCAN is usually too narrow, but the 4f levels that are left out, above all Pr's and Tb's, can really lie inside a wide gap, and make the real one narrower still."], "values": {"formation_energy_eV_per_atom": -3.002, "energy_above_hull_meV_per_atom": 2, "band_gap_eV": 4.12, "gap_is_direct": false, "least_direct_gap_eV": 4.21, "density_g_per_cm3": 7.02, "volume_Å3_per_atom": 16.73, "magnetic_order_without_4f_moments": "none", "dimensions_of_bonding": 3, "is_polar": false, "nearest_neighbours_Å": {"Er–O": 2.28, "Ho–O": 2.3, "Rb–O": 2.9}, "neighbours": {"Rb1": "6 O (4 at 2.90 and 2 at 2.91 Å)", "Rb2": "6 O (4 at 2.90 and 2 at 2.91 Å)", "Ho": "6 O at 2.30 Å [HoO₆ octahedron, angles 82 to 98°]", "Er": "6 O at 2.28 Å [ErO₆ octahedron, angles 83 to 97°]", "O1": "1 Er at 2.28 Å, 2 Ho at 2.30 Å and 3 Rb (2 at 2.90 and 1 at 2.91 Å)", "O2": "1 Er at 2.28 Å, 2 Ho at 2.30 Å and 3 Rb (2 at 2.90 and 1 at 2.91 Å)"}, "shortest_distances_of_other_pairs_Å": {"Rb–Rb": 3.45, "Ho–Er": 3.45, "Ho–Ho": 3.45, "Rb–Er": 3.81, "Rb–Ho": 3.81}, "lowest_mixture_of_other_formulas": [{"formula": "RbHoO2", "space_group": "P6_3/mmc", "share_of_atoms": 0.667, "formation_energy_eV_per_atom": -2.999, "structure_is_by_analogy": true}, {"formula": "RbErO2", "space_group": "R-3m", "share_of_atoms": 0.333, "formation_energy_eV_per_atom": -3.013, "structure_is_from": "the Materials Project"}], "energy_above_that_mixture_meV_per_atom": 2}, "structure": {"cell": {"a": 5.974, "b": 10.347, "c": 6.796, "beta": 107.04}, "sites": [["Rb", "2a", 0, 0, 0], ["Rb", "4g", 0, 0.3334, 0], ["Ho", "4h", 0, 0.1667, 0.5], ["Er", "2d", 0, 0.5, 0.5], ["O", "4i", 0.2262, 0, 0.6747], ["O", "8j", 0.2242, 0.334, 0.6746]], "relaxed_in": "r²SCAN", "before_relaxation": {"source": "a calculated one from the Alexandria database", "space_group": "C2/m", "cell": {"a": 6.038, "b": 10.458, "c": 6.856, "beta": 107.08}, "sites": [["Rb", "2a", 0, 0, 0], ["Rb", "4g", 0, 0.3334, 0], ["Ho", "4h", 0, 0.1667, 0.5], ["Er", "2d", 0, 0.5, 0.5], ["O", "4i", 0.226, 0, 0.6743], ["O", "8j", 0.2242, 0.3339, 0.6743]]}}, "notes_on_the_results": {"notes": ["Through its 6 O, Ho shares edges with 3 Ho and 3 Er. Through its 6 O, Er shares edges with 6 Ho. That count leaves out Rb.", "The RbHoO₂ in the mixture lies 2 meV per atom below a measured form, which is in space group R-3m (COD 1528049).", "No moments survive from a start with parallel spins.", "The band gap is indirect, from Γ to the zone-boundary point k = (0, 1, 0). The least direct gap lies at a point near k = (0.5, 0.41, −0.5). Here k is in the reciprocal axes of the conventional cell."]}, "run_times": {"relaxation_and_ground_state": ["The learned potential PET-OMat, first guess at the structure, which DFT may not use (12 atoms): 12 s on 4 vCPUs (AMD EPYC).", "Our DFT code, r²SCAN single point, 2 runs (12 atoms): 28 s (48 k-points, spin-polarised) and 45 s (200 k-points) on 4 vCPUs (Intel Xeon).", "Our DFT code, r²SCAN relaxation (12 atoms, 48 k-points, 5 steps): 35 s on 4 vCPUs (Intel Xeon).", "Our DFT code, r²SCAN single point with band energies, 2 runs (12 atoms, 48 k-points): 5 s (bands at 118 k-points) and 7 s (bands at 106 k-points) on 16 vCPUs.", "Our DFT code, r²SCAN single point with band energies (12 atoms, 48 k-points, bands at 51 k-points): 33 s on 4 vCPUs (Intel Xeon).", "Together these used 13 vCPU-minutes."]}}